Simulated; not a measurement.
{"fragment": "CH3", "formula": "CH3", "covered_by": "CH3*, 12 in the cell, or 8.6 a nm²", "face": "Al₃Ta(110)", "about": "Part of a network of reactions for the thermal atomic layer deposition of Al3Ta on itself. The slab was cut from the crystal at rev-vdW-DF2's lattice (a = 3.846, c = 8.550 Å), and is 8.1 Å thick, with its lowest 57% of atoms held and Al outermost. In rev-vdW-DF2 it had the lowest surface energy of 23 endings of 9 low-index faces that aren't polar, each in its smallest cell, at chemical potentials midway between those of the film's equilibria with its two neighbouring solids. In rev-vdW-DF2's tests of this slab with Cl, CO and an adatom, a finer k-mesh than the energies' moved an energy of adsorption by up to 0.01 eV (0.7%), a wider cell (where the site was the same) by 0.01 eV (0.6%), and more held layers by 0.04 eV (2.3%), where the percentages are of those energies' mean size.", "method": "Plane-wave PAW DFT in our DFT code. rev-vdW-DF2 made the structures and vibrations, from starts that learned potentials proposed, and r²SCAN+rVV10, optB88-vdW and RPBE are single points on those structures. optB88-vdW is close kin to rev-vdW-DF2, so their agreement shows little. RPBE has no dispersion, so it binds large fragments too weakly, to the slab and to each other. A star marks what is adsorbed. Energies are electronic, with no zero-point energy unless they say so. PET-MAD ran with D3 dispersion. The slab is Al66Ta18, with its lowest 48 atoms held, in a cell of 1.40 nm² by 25 Å, with a dipole correction. Its k-mesh is 2×2 shifted for structures and 3×3 for energies, which are extrapolated from a Gaussian smearing of 0.2 eV. Each energy had a search for lower electronic states. rev-vdW-DF2's also tested for a magnet, and the other methods have spin only where it found one. In a bond or a structure the slab's atoms are marked (s) and the layer's (l), and z is from the slab's highest atom under the layer alone. Atoms count as bonded within 1.22 times the sum of their covalent radii plus 0.1 Å, and hollows of different stacking aren't told apart. Wavenumbers are with the slab held still, so by the reduced mass the stretch of a bond to one of its atoms is too low, by up to about half where that atom is much the lighter. The layer is held still too, so the stretch of a heavy atom's bond to one of its light atoms can be several times too low. The layer's copies are spectators, and whatever the equation names is added to them. Every structure has that same count, which stay whole on the slab but are arranged anew, and its energy is taken against the layer alone, as its own search arranged it, which needn't be the lowest way. What is added can squeeze the spectators into the rest of a small cell, which can cost more than on a wide face at this coverage. Only a metal atom that is added, bare or in a complex, may bond to spectators, and not if one of its ligands is their like. Any other bond to one counts as another species, and so as another step. Whether such a layer would form, or last at a process's temperature, isn't tested here.", "the_layer_alone_in_rev-vdW-DF2": {"copies_by_their_bonds": {"C to 1 Al": 9, "C to 1 Al and 1 Ta; H to 1 Ta": 3}}, "known_errors": ["Against 9 binding energies of H, O and small molecules on Ru, Rh and Ir, derived from measurements, the mean absolute error was 0.33 eV (29% of the mean size) in rev-vdW-DF2, 0.49 (43%) in r²SCAN+rVV10, 0.33 (29%) in optB88-vdW and 0.29 (25%) in RPBE. In rev-vdW-DF2, all of them were too strong. RPBE's error is mostly that of NH₃ and two alkanes, which it binds too weakly or not at all. In rev-vdW-DF2, 7 differences between them of over 0.2 eV (0.61 on average) were 25% off, and 100% had the right sign. So rev-vdW-DF2 missed our pass mark (0.2 eV and 25%, with differences under 50% off and 85% right in sign). Trends between faces are barely tested. No measured case had a halogen, a precursor or a large ligand, or was on Mo or a compound.", "That check is of clean faces. Among spectators only two values were checked, water's binding among O on Ru and CO's barrier to burning among O on Rh (with 0.44 of a layer, against the measured 0.5), and the mean absolute error was 0.18 eV (20% of the mean size) in rev-vdW-DF2, 0.33 (37%) in r²SCAN+rVV10, 0.18 (21%) in optB88-vdW and 0.27 (30%) in RPBE. These are too few for a pass.", "A lower arrangement may exist. A fragment that is no step's reactant has seldom had such a start.", "Of 161 random states and tops on covered faces, a search twice as long from another seed found one lower by over 0.1 eV for 29 (18%), by 1.12 eV at most, and only a higher one for 25. It found one for 1 of the 2 that had none.", "In 14 random cases with no spin in the narrower cells, VASP's r²SCAN+rVV10 gave the saddles' heights over their two ends within 0.008 eV of this program's on average (1.0% of their mean size), and 0.04 eV at worst."], "search": "The learned potential PET-MAD relaxed 68 starts, and then 32 changes to the lowest. Some were set aside, as one of the slab's atoms left its site (11 starts); a spectator rose out of contact with the slab (10 starts); a spectator broke up (5 starts). Another learned potential relaxed the lowest again. DFT relaxed 5 of the proposed structures.", "reaction": "CH3(g) → CH3*", "its_energy_eV": {"covered": {"r²SCAN+rVV10": -0.69, "optB88-vdW": -0.84, "RPBE": 0.03, "signs": "too near zero to tell"}, "clean": {"rev-vdW-DF2": -2.13, "r²SCAN+rVV10": -1.94, "optB88-vdW": -2.14, "RPBE": -1.8}}, "rise_from_the_clean_face_eV": {"rev-vdW-DF2": 1.27, "r²SCAN+rVV10": 1.24, "optB88-vdW": 1.31, "RPBE": 1.82, "range": "0.58 eV, 41% of their mean size (0.07 eV without RPBE)", "signs": "agree"}, "in_rev-vdW-DF2": {"bonded": "C to 1 Al", "bonded_on_the_clean_face": "C to 1 Al", "bonds_to_the_slab_Å": {"C1–Al(s)": [2.02]}, "own_bonds_Å": {"C1–H2": 1.09, "C1–H3": 1.1, "C1–H4": 1.09}, "bader_charge_e": -0.66, "bader_charges_e": {"C1": -0.66, "H2": -0.0, "H3": -0.01, "H4": 0.0}, "work_function_eV": {"the_layer_alone": 4.65, "with_it": 4.68}, "to_the_nearest_spectators_Å": ["H2–H(l) 1.92", "H4–H(l) 1.96", "H4–H(l) 2.11"], "structure_Å": "C1 0.00 0.00 1.86; H2 0.76 0.77 2.01; H3 0.15 -0.80 2.60; H4 -0.97 0.46 2.05; Al(s) 0.15 -0.66 -0.05; H(l) 2.67 0.69 2.23; H(l) -2.80 -0.10 2.48; H(l) -1.26 2.56 2.03"}, "run_times": ["a search for a fragment's layers with the learned potential PET-MAD (172 atoms): 5,309 s on 16 vCPUs (AMD EPYC).", "anneals by molecular dynamics, and relaxations with a learned potential, and not DFT (132 atoms): 122 s on one shared H100.", "relaxations with a learned potential, and not DFT, 2 runs (132 to 136 atoms): 1 to 2 s each on one shared H100.", "rev-vdW-DF2 relaxation of a slab in our DFT code, 10 runs (132 to 136 atoms): 80 to 234 s each on 16 vCPUs (AMD EPYC, Intel Xeon).", "rev-vdW-DF2 single point on a slab in our DFT code, with a search for lower electronic states, 3 runs (132 to 136 atoms): 26 to 352 s each on 16 vCPUs (AMD EPYC, Intel Xeon).", "a search for a fragment's poses with the learned potential PET-MAD (88 atoms): 122 s on 16 vCPUs (Intel Xeon).", "a search for a fragment's poses among spectators with the learned potential PET-MAD (136 atoms): 777 s on 16 vCPUs (AMD EPYC).", "r²SCAN+rVV10 single point on a slab in our DFT code, with a search for lower electronic states, 2 runs (132 to 136 atoms): 181 to 359 s each on 16 vCPUs (AMD EPYC, Intel Xeon).", "optB88-vdW single point on a slab in our DFT code, with a search for lower electronic states, 2 runs (132 to 136 atoms): 86 to 92 s each on 16 vCPUs (AMD EPYC, Intel Xeon).", "RPBE single point on a slab in our DFT code, with a search for lower electronic states, 2 runs (132 to 136 atoms): 38 to 79 s each on 16 vCPUs (AMD EPYC).", "rev-vdW-DF2 force constants of an adsorbate by finite differences in our DFT code (136 atoms): 390 s on 16 vCPUs (AMD EPYC)."]}